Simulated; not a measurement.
{"conductor": "Ru (hcp)", "boundary": "(10-13)[1-210] symmetric tilt boundary", "disorientation_deg": 62, "guest": "Ni", "series": ["The resistance that guests add to the (10-13)[1-210] symmetric tilt boundary of Ru (hcp)", "The resistance that Ni adds to conductors' grain boundaries"], "method": "Landauer transmission at zero bias between two semi-infinite perfect crystals, from plane-wave PAW DFT in our DFT code, in r²SCAN, PBEsol and LAK (the meta-GGA of Lebeda, Aschebrock and Kümmel), all on one structure. The junction's potential comes from a slab of 78 atoms, with about 15 Å or more of each crystal, k-points that span 38 Å or more, a Gaussian smearing of 0.1 eV and no search for lower electronic states. Each crystal's potential comes from a bulk run of its own. The plane waves fade out smoothly around 480 eV in r²SCAN, 360 eV in PBEsol and 570 eV in LAK. The conductance per area, G, is averaged over the electrons' energies at 300 K, with the atoms at rest, and is summed over 1,081 inequivalent k-points in r²SCAN, which the program refined. With G₁ and G₂ the perfect crystals' ballistic conductances, the specific resistance is 1/G − (1/G₁ + 1/G₂)/2, a formula that takes the arriving electrons' directions to be randomised. 1 fΩ m² is 10⁻¹⁵ Ω m². Those sizes and methods are of the cell with 4.5 guests per nm². The clean boundary has the same cutoffs, in its own repeat.", "structure_found_by": "The clean boundary is flat, ordered and at 0 K. 1,768 trials on interatomic potentials, ranked by the learned potential PET-MAD, proposed its forms. r²SCAN relaxed the best in a periodic bicrystal, whose boundaries are about 13 Å apart, and this is the lowest that ended soundly, or the simplest that ties with it. It was then set between two perfect crystals at r²SCAN's lattice, which were held at the offset of that bicrystal's grains, and r²SCAN relaxed the 18 Å between them again, in a slab with about 7 Å or more of each. At 1.5 guests per nm², a learned potential proposed the guest's sites, r²SCAN relaxed 7 of them, and the lowest sound one was taken. Each denser cell starts from that site in a smaller repeat, with no new search, so it needn't be the lowest form at its coverage, and whether it would form wasn't calculated. Every cell was relaxed as a bicrystal with guests at one of its two boundaries, whose grains could part and slide, and then between perfect crystals as the clean one was. The guests are an ordered array, and not a random one. The dilute guest had no moment over 0.1 μB, so no cell has spin.", "tests": "On 15 ordered grain boundaries in 11 conductors, 25 Å of each crystal in the slab changed the resistance by at most 0.5%. Relaxing a region about 10 Å thicker around each of those boundaries changed its resistance by at most 2%. As a second code, SIESTA with TBtrans repeated 200 of our smaller ordered boundaries in PBEsol, on the same structures and by the same formula. Of those, 95 had a guest, and 183 were drawn at random. It gave no result on 2 more. Our DFT code's whole resistance differed from SIESTA's by a median 1.3%, and by at most 20%. In seven null tests, in which the guest was the host's own atom in a shaken supercell, the resistance came within 1.5% of the clean boundary's, and our margin for a real change is twice that. Without the refined run, what the guests add in the main method moved by a median 0.2% of the clean boundary's resistance, and by at most 3%, in 51 cells of 19 cases. A null test at copper's coherent twin was then 3.6% off, so without that run the margin is 7% at a boundary that reflects under a tenth.", "lab_check": "We found no usable measurement of what a known amount of an impurity adds to a boundary's resistance. On elemental metals' clean boundaries this method missed its lab check, as in earlier studies, since real polycrystals resisted up to several times as much.", "the_dilute_site": {"about": "In r²SCAN, PBEsol and RPBE, on r²SCAN's structures, scaled to each method's lattice, at a fixed length and at 0 K. A negative energy favours the boundary over the guest's lowest site in the bulk. In 20 tests, twice the area moved such an energy by about 0.04 eV on average (3 to 6% of the mean size), and by 0.2 eV at most. The lab check above isn't of these energies.", "sort": "in place of Ru", "distance_from_the_boundary's_plane_A": 1.27, "segregation_energy_eV": {"r²SCAN": -0.45, "PBEsol": -0.45, "RPBE": -0.41}}, "by_coverage": [{"guests_per_nm2": 1.5, "guests'_spacing_along_their_rows_and_between_those_A": [8.1, 8.2], "doubts": ["Some of these results are doubtful; see the notes after them."], "results": {"r²SCAN": {"specific_resistance_fOhm_m2": 0.345, "conductance_per_fOhm_m2": 1.096, "perfect_crystal's_ballistic_conductance_per_fOhm_m2": 1.76, "percent_of_channels_reflected": 37.8, "program's_estimate_of_the_k_sum's_error_in_the_conductance_percent": 0.7}, "PBEsol": {"specific_resistance_fOhm_m2": 0.347, "conductance_per_fOhm_m2": 1.089, "perfect_crystal's_ballistic_conductance_per_fOhm_m2": 1.75, "percent_of_channels_reflected": 37.8, "program's_estimate_of_the_k_sum's_error_in_the_conductance_percent": 0.7}, "LAK": {"specific_resistance_fOhm_m2": 0.345, "conductance_per_fOhm_m2": 1.1, "perfect_crystal's_ballistic_conductance_per_fOhm_m2": 1.77, "percent_of_channels_reflected": 38.0, "program's_estimate_of_the_k_sum's_error_in_the_conductance_percent": 0.8}}, "clean_boundary's_specific_resistance_fOhm_m2": {"r²SCAN": 0.319, "PBEsol": 0.32, "LAK": 0.319}, "added_resistance_fOhm_m2": {"r²SCAN": 0.027, "PBEsol": 0.027, "LAK": 0.027}, "added_as_percent_of_the_clean": {"r²SCAN": 8, "PBEsol": 8, "LAK": 8}, "agreement": "All 3 methods with a value have it raise the resistance, by 8%.", "in_r²SCAN": {"guest's_neighbours_within_1.25_times_its_shortest_bonds_A": {"Ru": [2.49, 2.55, 2.59, 2.59, 2.62, 2.62, 2.69, 2.69, 2.72, 2.72, 2.77]}, "widening_over_the_clean_boundary_A": -0.02, "grains'_slide_from_the_start_A": 0.01, "largest_change_in_a_distance_under_3.5_A_from_the_start_A": 0.01, "guest's_Bader_charge_e": 0.0}, "notes_on_the_results": {"doubts": ["In r²SCAN and PBEsol and LAK this cell or the clean one lacks the second, refined self-consistent run, so their difference is less sure.", "In the transmission's longer slab r²SCAN leaves a force of 0.16 eV/Å on a relaxed atom."]}}, {"guests_per_nm2": 2.25, "guests'_spacing_along_their_rows_and_between_those_A": [5.4, 8.2], "doubts": ["Some of these results are doubtful; see the notes after them."], "results": {"r²SCAN": {"specific_resistance_fOhm_m2": 0.365, "conductance_per_fOhm_m2": 1.071, "perfect_crystal's_ballistic_conductance_per_fOhm_m2": 1.76, "percent_of_channels_reflected": 39.1, "program's_estimate_of_the_k_sum's_error_in_the_conductance_percent": 1.0}, "PBEsol": {"specific_resistance_fOhm_m2": 0.366, "conductance_per_fOhm_m2": 1.066, "perfect_crystal's_ballistic_conductance_per_fOhm_m2": 1.75, "percent_of_channels_reflected": 39.0, "program's_estimate_of_the_k_sum's_error_in_the_conductance_percent": 1.0}, "LAK": {"specific_resistance_fOhm_m2": 0.365, "conductance_per_fOhm_m2": 1.073, "perfect_crystal's_ballistic_conductance_per_fOhm_m2": 1.76, "percent_of_channels_reflected": 39.2, "program's_estimate_of_the_k_sum's_error_in_the_conductance_percent": 1.0}}, "clean_boundary's_specific_resistance_fOhm_m2": {"r²SCAN": 0.319, "PBEsol": 0.32, "LAK": 0.319}, "added_resistance_fOhm_m2": {"r²SCAN": 0.046, "PBEsol": 0.046, "LAK": 0.047}, "added_as_percent_of_the_clean": {"r²SCAN": 15, "PBEsol": 14, "LAK": 15}, "agreement": "All 3 methods with a value have it raise the resistance, by 14% to 15%.", "in_r²SCAN": {"guest's_neighbours_within_1.25_times_its_shortest_bonds_A": {"Ru": [2.49, 2.55, 2.58, 2.59, 2.61, 2.62, 2.7, 2.7, 2.7, 2.71, 2.77]}, "widening_over_the_clean_boundary_A": -0.04, "grains'_slide_from_the_start_A": 0.02, "largest_change_in_a_distance_under_3.5_A_from_the_start_A": 0.05, "guest's_Bader_charge_e": 0.01}, "notes_on_the_results": {"doubts": ["In r²SCAN and PBEsol and LAK this cell or the clean one lacks the second, refined self-consistent run, so their difference is less sure.", "In the transmission's longer slab r²SCAN leaves a force of 0.15 eV/Å on a relaxed atom."]}}, {"guests_per_nm2": 4.5, "guests'_spacing_along_their_rows_and_between_those_A": [2.7, 8.2], "doubts": ["Some of these results are doubtful; see the notes after them."], "results": {"r²SCAN": {"specific_resistance_fOhm_m2": 0.421, "conductance_per_fOhm_m2": 1.011, "perfect_crystal's_ballistic_conductance_per_fOhm_m2": 1.76, "percent_of_channels_reflected": 42.6, "program's_estimate_of_the_k_sum's_error_in_the_conductance_percent": 0.8}, "PBEsol": {"specific_resistance_fOhm_m2": 0.423, "conductance_per_fOhm_m2": 1.005, "perfect_crystal's_ballistic_conductance_per_fOhm_m2": 1.75, "percent_of_channels_reflected": 42.5, "program's_estimate_of_the_k_sum's_error_in_the_conductance_percent": 0.8}, "LAK": {"specific_resistance_fOhm_m2": 0.422, "conductance_per_fOhm_m2": 1.012, "perfect_crystal's_ballistic_conductance_per_fOhm_m2": 1.77, "percent_of_channels_reflected": 42.7, "program's_estimate_of_the_k_sum's_error_in_the_conductance_percent": 0.8}}, "clean_boundary's_specific_resistance_fOhm_m2": {"r²SCAN": 0.319, "PBEsol": 0.32, "LAK": 0.319}, "added_resistance_fOhm_m2": {"r²SCAN": 0.103, "PBEsol": 0.103, "LAK": 0.103}, "added_as_percent_of_the_clean": {"r²SCAN": 32, "PBEsol": 32, "LAK": 32}, "agreement": "All 3 methods with a value have it raise the resistance, by 32%.", "in_r²SCAN": {"guest's_neighbours_within_1.25_times_its_shortest_bonds_A": {"Ru": [2.47, 2.52, 2.6, 2.6, 2.6, 2.6, 2.66, 2.66, 2.78], "Ni": [2.7, 2.7]}, "widening_over_the_clean_boundary_A": -0.08, "grains'_slide_from_the_start_A": 0.07, "largest_change_in_a_distance_under_3.5_A_from_the_start_A": 0.06, "guest's_Bader_charge_e": 0.03}, "notes_on_the_results": {"doubts": ["In r²SCAN and PBEsol and LAK this cell or the clean one lacks the second, refined self-consistent run, so their difference is less sure.", "In the transmission's longer slab r²SCAN leaves a force of 0.15 eV/Å on a relaxed atom."]}}], "the_boundary": {"about": "In r²SCAN, for the clean boundary in the periodic bicrystal. A bond joins atoms within 3.24 Å. An atom is disturbed if its neighbours lie, as a root mean square, over a tenth of the shortest bond from their places in either grain.", "lattice_constants_A": [2.704, 2.704, 4.262], "energy_J_m2": 0.772, "excess_volume_A3_per_A2": 0.11, "repeat's_area_A2": 22.2, "the_boundary's_plane_is": "a mirror", "disturbed_atoms_per_nm2": 18.0, "net_bonds_missing_per_nm2": 4.5, "shortest_distances_A": {"bicrystal": {"Ru–Ru": 2.51}, "bulk": {"Ru–Ru": 2.64}}}, "structure_at_4.5_guests_per_nm2": {"guest's_place_among_the_atoms_between_counted_from_0": 13, "repeat_in_the_plane_A": [[2.7041, 0.0, 0.0], [-1.3521, 8.2173, 0.0]], "lower_crystal": {"fills_the_heights_below_A": 4.314, "vectors_A": [[-2.7041, 0.0, 0.0], [1.3521, -8.2173, 0.0], [-1.3521, 2.0022, 1.2147]], "atoms_A": [["Ru", -0.676, 5.335, 6.238], ["Ru", 0.676, 4.897, 8.465]]}, "atoms_between_A": [["Ru", 0.676, 7.093, 4.827], ["Ru", 0.676, 3.321, 5.032], ["Ru", 0.676, 0.881, 6.038], ["Ru", -0.676, 5.324, 6.242], ["Ru", 2.028, 2.896, 7.255], ["Ru", 0.676, 7.337, 7.437], ["Ru", 0.676, 4.884, 8.48], ["Ru", 0.676, 1.116, 8.658], ["Ru", -0.676, 6.886, 9.663], ["Ru", 2.028, 3.129, 9.91], ["Ru", 2.028, 0.66, 10.827], ["Ru", 0.676, 5.14, 11.149], ["Ru", 0.676, 2.711, 12.118], ["Ni", -0.676, 7.109, 12.169], ["Ru", 2.028, 0.818, 13.412], ["Ru", -0.676, 4.635, 13.44], ["Ru", -0.676, 7.095, 14.641], ["Ru", 0.676, 2.649, 14.735], ["Ru", 0.676, 5.068, 15.73], ["Ru", 2.028, 0.61, 16.019], ["Ru", 2.028, 3.051, 16.975], ["Ru", -0.676, 6.81, 17.221], ["Ru", 0.676, 1.052, 18.216], ["Ru", 0.676, 4.822, 18.406], ["Ru", 0.676, 7.271, 19.436], ["Ru", 2.028, 2.828, 19.632], ["Ru", -0.676, 5.263, 20.639], ["Ru", 0.676, 0.826, 20.851], ["Ru", 0.676, 3.26, 21.854], ["Ru", 0.676, 7.03, 22.053]], "upper_crystal": {"fills_the_heights_above_A": 22.564, "vectors_A": [[2.7041, 0.0, 0.0], [-1.3521, 8.2173, 0.0], [1.3521, -2.0022, 1.2147]], "atoms_A": [["Ru", 0.676, 4.831, 18.414], ["Ru", -0.676, 5.269, 20.641]]}}, "run_times": ["r²SCAN relaxation between two leads, in our DFT code (54 atoms): 9 s on one H200.", "r²SCAN relaxation of a bicrystal and its third vector, in our DFT code, 2 runs (88 to 132 atoms): 230 to 285 s each on 32 vCPUs (AMD EPYC, Intel Xeon).", "r²SCAN relaxation of a bicrystal and its third vector, in our DFT code, 2 runs (88 to 132 atoms): 13 to 15 s each on one H100.", "r²SCAN relaxation between two leads, in our DFT code, 2 runs (54 to 162 atoms): 97 to 327 s each on 32 vCPUs (AMD EPYC, Intel Xeon).", "r²SCAN transmission in our DFT code, 4 runs (78 to 234 atoms): 44 to 275 s each on one H100.", "PBEsol transmission in our DFT code, 4 runs (78 to 234 atoms): 48 to 295 s each on one H100.", "LAK transmission in our DFT code, 3 runs (78 to 234 atoms): 104 to 318 s each on one H100.", "LAK transmission in our DFT code (78 atoms): 797 s on 32 vCPUs (AMD EPYC 9755).", "r²SCAN relaxation between two leads, in our DFT code (108 atoms): 15 s on one H100.", "r²SCAN relaxation of a bicrystal and its third vector, in our DFT code, 2 runs (44 atoms): 37 to 72 s each on 16 vCPUs (AMD EPYC, Intel Xeon 6975P-C)."]}